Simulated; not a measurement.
{"formula": "Zr(PO4)F", "space_group": "C2/c", "property": "point defect", "of": {"defect": "O vacancy", "site": ["O", "8f", 0.1553, 0.0084, 0.408]}, "method": {"name": "DD-RSH-CAM supercell at one k-point, with the atoms held where r²SCAN left them after a search in PBEsol, and corrected for its size", "program": "VASP 6.6.1, with our DFT code for the band gap and the permittivities, and pydefect 0.10.1 for the correction", "known_error": "Seven anion vacancies' levels were 0.2 eV from measured ones on average."}, "notes": ["Only the nearest neighbours are listed, so longer bonds may be left out.", "The remaining notes are on the crystal's structure and ground state.", "The gap in r²SCAN is typically 20 to 30% too narrow, by our tests."], "caution": "Some of these results are doubtful; see the notes after them.", "structure": {"cell": {"a": 7.717, "b": 7.373, "c": 7.715, "beta": 117.81}, "sites": [["Zr", "4c", 0.25, 0.25, 0], ["P", "4e", 0, 0.1303, 0.25], ["O", "8f", 0.0978, 0.2494, 0.1585], ["O", "8f", 0.1553, 0.0084, 0.408], ["F", "4e", 0, 0.6632, 0.25]], "relaxed_in": "r²SCAN", "starting_structure": "a guess, made by putting other elements into another crystal's structure, and relaxing or resizing it with learned potentials"}, "values": {"host_band_gap_eV": 8.68, "stable_charges": [2, 0, -1], "transition_levels": [{"charges": "+2/0", "above_valence_band_eV": 5.05, "below_conduction_band_eV": 3.62}, {"charges": "0/-1", "above_valence_band_eV": 6.94, "below_conduction_band_eV": 1.74}]}, "ground_state": {"method": "r²SCAN", "program": "our DFT code", "energy_above_hull_meV_per_atom": 7, "magnetic_order": "none"}, "notes_on_the_results": {"notes": ["Charges from +2 to −2 were calculated, in a supercell of 70 atoms whose images lie 10.7 Å apart. There, at one mean-value k-point, away from Γ, VASP relaxed ten defect structures with PBEsol, and then, with r²SCAN, the best at each charge that the defect held. A relaxation stops, often at its first step in the second functional, once it is predicted to gain under 4 meV more in the first or 8 meV in the second, and that gain is counted. One that runs out of steps may have up to 50 meV left. The size correction (after Kumagai and Oba) uses a static permittivity of 7.9 to 10.6 by axis. Of two sites it is on the one that is lowest at a charge of +2, by 0.42 eV in PBEsol. Its other charges were started only there, and on another site its levels may differ.", "VASP then ran DD-RSH-CAM on five of the defect's structures and on the perfect cell, with the atoms held. Those are the states that were stable in r²SCAN or might become so, and the hybrid hasn't tested any other charge. The valence-band top is the perfect cell's highest level, moved by r²SCAN's step from its k-point to the true top, and the gap of 8.7 eV is DD-RSH-CAM's by our DFT code. DD-RSH-CAM's share of exact exchange falls from 100% at short range to 34% at long range, which is the inverse of the crystal's electronic permittivity, and is half way between at 0.4 Å. Where a band edge is made of d levels whose shell isn't full, DD-RSH-CAM's gap can be far too wide: by 1 to 3 eV in the monoxides from MnO to NiO (Liu et al., 2020, J. Phys.: Condens. Matter 32, 015502). In our tests it is 0.7 eV too wide in TiO₂, whose shell is empty, and in LiCoO₂, whose cobalt has no moment, it is 6.5 eV where HSE06 gives 4.2.", "As the Fermi level rises through the gap, the defect's charge goes from +2 to 0, then −1. (+2/0) lies 5.05 eV above the valence-band top and 3.62 eV below the conduction-band bottom. It takes more than one electron at once (negative U), and there the charge +1 lies 0.68 eV higher. (0/−1) lies 6.94 eV above the valence-band top and 1.74 eV below the conduction-band bottom.", "Counting from the valence-band top, the study from r²SCAN's energies, in HSE06's gap of 6.1 eV, has (+2/0) at 3.27 eV; (0/−1) at 5.40 eV. That puts (+2/0) 2.86 eV and (0/−1) 0.73 eV below HSE06's conduction-band bottom.", "At a charge of +2, one P atom nearby moves 1.2 Å away from the site, and then has 4 O at 1.50 to 1.66 Å. At a charge of 0, its nearest P (at first 1.54 Å away) moves about 0.45 Å inwards. At a charge of −1, with one unpaired electron and 91% of the atoms' spin on one Zr, its nearest P (at first 1.54 Å away) moves about 0.45 Å inwards.", "At a charge of −1, DD-RSH-CAM leaves a force of 1.6 eV/Å, net of any in the perfect cell, on an atom, so that state might gain up to some tenths of an eV by relaxing.", "In the study in r²SCAN, the last electron at a charge of −1 is bound hardly more deeply, if at all, than one that traps itself in the perfect crystal, which gains 0.76 eV with its self-interaction avoided. So it may belong or pass to the host, and that charge may not be stable."]}, "run_times": {"this_property": ["Our DFT code, r²SCAN DFPT permittivity and Born charges with their ground state (14 atoms, 45 k-points, further k-points of its own for the field's response): 13 s on 16 vCPUs (AMD EPYC).", "Our DFT code, RPA@r²SCAN dielectric matrix at one q-point with its ground state (14 atoms, 3 k-points, 810 empty bands, 150 eV screening cutoff): 14 s on 16 vCPUs (Intel Xeon).", "Our DFT code, DD-RSH-CAM single point (14 atoms, 45 k-points): 51 s on 16 vCPUs (Intel Xeon).", "Our DFT code, DD-RSH-CAM's screened stand-in single point with band energies (14 atoms, 45 k-points, bands at 5 k-points): 2.2 min on 16 vCPUs (Intel Xeon).", "Our DFT code, r²SCAN single point (14 atoms, 45 k-points): 8 s on 4 vCPUs (Intel Xeon).", "Our DFT code, HSE06 single point with band energies (14 atoms, 45 k-points, bands at 5 k-points): 53 s on 16 vCPUs (Intel Xeon).", "Our DFT code, r²SCAN single point with band energies (14 atoms, 96 k-points, bands at 4 k-points): 11 s on 4 vCPUs (Intel Xeon).", "Our DFT code, r²SCAN DFPT Γ-point phonons, permittivity and Born charges with their ground state (14 atoms, 45 k-points, further k-points of its own for the field's response): 35 s on 16 vCPUs (Intel Xeon).", "pydefect, finite-size charge corrections, 16 runs: 1 to 3 s each on 4 vCPUs, summing to 34 s.", "Its runs, timed or not, include those on the perfect crystal, and the semilocal search for the defect's structures."]}}